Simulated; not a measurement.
{"formula": "MgCdTe2", "space_group": "Pm", "property": "orbital make-up of the electronic states", "method": {"name": "r²SCAN+rVV10, with Löwdin's projections of the states", "program": "our DFT code", "known_error": "In our tests on 61 crystals, our DFT code and VASP agreed within 0.05 eV on a centre and 1 point on a share nine times in ten, but another choice of orbitals often changes a share by 10 to 60% of itself, and typically moves a centre by 0.1 eV, or by 0.3 for an early metal's d and 0.7 for a metal's p."}, "notes": ["Our DFT code projects the states on free atoms' orbitals, made orthogonal by Löwdin's method, and our own script averages over energy, so counts and shares are approximate.", "A shell's centre is the mean energy of the middle 80% of its filled states, over all its element's atoms, and its marks are the means around their 10% and 90% points. Its count includes its share of the bonds, so a formally empty shell has one too.", "In our tests against measurement (in arXiv:1505.05245 and arXiv:2007.11150), r²SCAN put the d states of Zn and Cd 1.6 to 3.2 eV too high.", "Energies are from the valence-band top, and states are counted down to −17 eV. A shell may have gaps between its marks, so its centre is a mean and needn't be a level. Weight in a distant band can pull a mark far out, and the centre too.", "The shares of the highest filled and the lowest empty state are means over any states that are degenerate with them. Those within 0.3 eV can differ, since a flatter band nearby can outweigh that state.", "These states are calculated without spin–orbit coupling, which would split Te 5p.", "The remaining notes are on the crystal's structure and ground state.", "The gap in r²SCAN+rVV10 is typically 20 to 30% too narrow, by our tests.", "With spin–orbit coupling a gap in r²SCAN+rVV10 is usually too narrow, so it needn't be nearer the real one than the gap without."], "caution": "Some of these results are doubtful; see the notes after them.", "values": {"filled_shells": {"Cd 4d": {"electrons_per_atom": 10.0, "centre_eV": -8.25, "lower_mark_eV": -8.5, "upper_mark_eV": -7.9}, "Te 5s": {"electrons_per_atom": 1.9, "centre_eV": -10.46, "lower_mark_eV": -11.0, "upper_mark_eV": -7.5}, "Te 5p": {"electrons_per_atom": 5.1, "centre_eV": -1.76, "lower_mark_eV": -3.7, "upper_mark_eV": -0.6}}, "shares_within_0.3_eV_of_the_valence_band_top_percent": {"Te 5p": 95, "Cd 4d": 2, "the rest": 3}, "shares_within_0.3_eV_of_the_conduction_band_bottom_percent": {"Te 5s": 16, "Te 5p": 15, "the rest": 68}, "shares_of_the_highest_filled_state_percent": {"Te 5p": 95, "Cd 4d": 3, "the rest": 2}, "shares_of_the_lowest_empty_state_percent": {"Te 5s": 19, "Te 5p": 9, "the rest": 72}}, "structure": {"cell": {"a": 7.862, "b": 4.66, "c": 7.87, "beta": 108.48}, "sites": [["Mg", "1a", 0, 0, 0], ["Mg", "1b", 0.2502, 0.5, 0.2663], ["Cd", "1a", 0.5095, 0, 0.5082], ["Cd", "1b", 0.5025, 0.5, 0.003], ["Te", "1a", 0.1188, 0, 0.3823], ["Te", "1a", 0.6288, 0, 0.8831], ["Te", "1b", 0.1217, 0.5, 0.8805], ["Te", "1b", 0.6395, 0.5, 0.3842]], "relaxed_in": "r²SCAN+rVV10", "starting_structure": "a calculated one from the Alexandria database"}, "ground_state": {"method": "r²SCAN+rVV10", "program": "our DFT code", "energy_above_hull_meV_per_atom": 71, "magnetic_order": "none"}, "notes_on_the_results": {"notes": ["The rest of the states lies in shells that aren't named, such as most elements' outer s, or in no orbital, as between the atoms. At the conduction-band bottom it is so large that the named shells are a poor description. Most metals' empty p shells aren't projected on, so their neighbours' counts and shares take in part of that weight.", "The remaining notes are on the crystal's structure and ground state.", "Another structure of this formula, one from the Materials Project in space group R3m, lies 68 meV per atom below the crystal."]}, "run_times": {"this_property": ["Our DFT code, r²SCAN+rVV10 single point with density of states (8 atoms, 96 k-points, 768-point k-mesh for the density of states): 48 s on 16 vCPUs (AMD EPYC)."]}}